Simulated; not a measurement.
{"formula": "Mg3HfTi2N6", "space_group": "C2/m", "property": "Seebeck coefficient against doping and temperature", "of": {"carriers": "holes"}, "method": {"name": "Boltzmann equation at a constant relaxation time, on HSE06's bands with spin–orbit coupling, as our own script fitted them to its levels and r²SCAN's", "program": "The DFT code and BoltzTraP2 26.3.1", "known_error": "In our tests on 16 doped crystals with gaps under 1 eV in r²SCAN, it missed 66 measured coefficients by 20 μV/K in the median, and nine in ten by under 70."}, "notes": ["BoltzTraP2 interpolated the bands from 596 k-points that symmetry leaves distinct, and misses further points near the edges by about 3 meV.", "Each mass is that of one parabolic band with as many holes and the same conductivity or Seebeck coefficient.", "The values without an axis are for grains of all orientations side by side. In so low a symmetry the axes are the conductivity's principal ones, which are found anew at each doping and temperature.", "While one sign of carrier conducts, the coefficient depends on how the relaxation time changes with energy, and not on its length. The second set of values has scattering in proportion to the density of states, which in doped crystals missed measurements by more, nearly always falling short, and sometimes had the wrong sign.", "Doping only moves the Fermi level in the static crystal's bands, which is crude at 10²¹ per cm³. Phonon drag and polarons are left out, and whether the crystal can be so doped or so heated isn't calculated."], "structure": {"cell": {"a": 5.317, "b": 9.214, "c": 5.332, "beta": 109.37}, "sites": [["Mg", "2a", 0, 0, 0], ["Mg", "4g", 0, 0.3308, 0], ["Hf", "2d", 0, 0.5, 0.5], ["Ti", "4h", 0, 0.1667, 0.5], ["N", "4i", 0.2351, 0, 0.7334], ["N", "8j", 0.2484, 0.3287, 0.7314]], "relaxed_in": "r²SCAN", "starting_structure": "a calculated one from the Alexandria database"}, "values": {"net_doping_per_cm3": [1e+18, 1e+19, 1e+20, 1e+21], "seebeck_coefficient_microvolt_per_K": {"300 K": [478, 288, 132, 62], "600 K": [608, 411, 230, 111], "900 K": [690, 493, 302, 149]}, "seebeck_coefficient_with_scattering_by_density_of_states_microvolt_per_K": {"300 K": [379, 195, 73, 21], "600 K": [503, 308, 134, 44], "900 K": [579, 382, 196, 76]}, "seebeck_coefficient_by_axis_microvolt_per_K": {"best conducting": {"300 K": [476, 286, 128, 54], "600 K": [597, 401, 218, 104], "900 K": [678, 481, 291, 145]}, "second": {"300 K": [478, 289, 130, 55], "600 K": [600, 404, 220, 105], "900 K": [680, 483, 293, 145]}, "third": {"300 K": [487, 297, 153, 88], "600 K": [671, 475, 296, 133], "900 K": [745, 548, 353, 163]}}, "conductivity_over_relaxation_time_1e18_per_ohm_m_s": {"300 K": [0.049, 0.48, 4.6, 32], "600 K": [0.043, 0.43, 4.1, 33], "900 K": [0.038, 0.38, 3.7, 32]}, "conductivity_over_relaxation_time_by_axis_1e18_per_ohm_m_s": {"best conducting": {"300 K": [0.068, 0.67, 6.3, 37], "600 K": [0.057, 0.57, 5.3, 38], "900 K": [0.047, 0.47, 4.6, 37]}, "second": {"300 K": [0.066, 0.65, 6.2, 36], "600 K": [0.056, 0.56, 5.3, 37], "900 K": [0.047, 0.47, 4.5, 37]}, "third": {"300 K": [0.014, 0.14, 1.3, 24], "600 K": [0.016, 0.16, 1.7, 23], "900 K": [0.019, 0.19, 1.9, 22]}}, "undoped_seebeck_coefficient_microvolt_per_K": {"900 K": -204}, "undoped_seebeck_coefficient_with_scattering_by_density_of_states_microvolt_per_K": {"900 K": -236}, "undoped_seebeck_coefficient_by_axis_microvolt_per_K": {"best conducting": {"900 K": -127}, "second": {"900 K": -122}, "third": {"900 K": -453}}, "undoped_conductivity_over_relaxation_time_1e18_per_ohm_m_s": {"900 K": 0.00099}, "undoped_conductivity_over_relaxation_time_by_axis_1e18_per_ohm_m_s": {"best conducting": {"900 K": 0.0011}, "second": {"900 K": 0.0011}, "third": {"900 K": 0.00072}}, "undoped_carriers_of_each_sign_per_cm3": {"900 K": 1e+16}, "fermi_level_below_the_valence_band_top_eV": {"300 K": [-0.07, -0.01, 0.08, 0.26], "600 K": [-0.21, -0.09, 0.04, 0.24], "900 K": [-0.39, -0.21, -0.02, 0.22]}, "conductivity_mass_in_electron_masses": {"300 K": [0.57, 0.58, 0.61, 0.87], "600 K": [0.66, 0.66, 0.69, 0.86], "900 K": [0.75, 0.75, 0.77, 0.88]}, "seebeck_mass_in_electron_masses": {"300 K": [0.89, 0.93, 1.1, 2.1], "600 K": [1.2, 1.2, 1.3, 2.0], "900 K": [1.5, 1.5, 1.6, 2.0]}, "highest_power_factor_over_relaxation_time_1e10_W_per_m_K2_s": {"300 K": 13, "600 K": 40, "900 K": 72}, "doping_at_that_power_factor_per_cm3": {"300 K": 1e+21, "600 K": 1e+21, "900 K": 1e+21}, "seebeck_coefficient_at_that_power_factor_microvolt_per_K": {"300 K": 62, "600 K": 111, "900 K": 149}, "with_a_coefficient_of_at_least_100_microvolt_per_K": {"highest_power_factor_over_relaxation_time_1e10_W_per_m_K2_s": {"300 K": 8.1}, "doping_at_that_power_factor_per_cm3": {"300 K": 1e+20}, "seebeck_coefficient_at_that_power_factor_microvolt_per_K": {"300 K": 116}}, "gap_of_these_bands_eV": 1.49}, "ground_state": {"method": "r²SCAN", "program": "dft", "energy_above_hull_meV_per_atom": 21, "magnetic_order": "none"}, "notes_on_the_results": {"notes": ["The bands are r²SCAN's, corrected by a fit to HSE06's own levels at 45 k-points. Near the edges the fit misses a point that is left out of it by about 3 meV, on average.", "The bands have a gap of 1.49 eV, against a gap of 0.84 eV in r²SCAN with spin–orbit coupling.", "Within 0.3 eV of their top, the valence bands have maxima at Γ (one valley), at Γ (one valley, 0.04 eV lower) and at a point near k = (0.04, 0.11, −0.01) (one valley, 0.27 eV lower). Here k is in the reciprocal axes of the conventional cell. Valleys with a barrier of under 15 meV between them count as one.", "The undoped values hang on the gap, and the coefficient above all on the assumption that electrons and holes have the same relaxation time. At 900 K they hold only for a perfect crystal, since a real one's defects can outnumber so few carriers. At 300 and 600 K the gap is too wide for the sums to give them.", "The highest power factor is sought among the dopings of 10¹⁷ to 10²¹ per cm³ that give the coefficient the carriers' own sign, and leave the Fermi level within 0.5 eV of the gap. At 300, 600 and 900 K it is still rising at one of those limits. At 300 K its coefficient is under 100 μV/K in size, so the carriers' own conduction of heat would leave a poor thermoelectric.", "The remaining notes are on the crystal's structure and ground state.", "At its size, the gap in r²SCAN is typically 20 to 40% too narrow, by our tests, and can be under half the real one."]}, "run_times": {"this_property": ["r²SCAN+SOC single point with band energies, 9 runs (12 atoms, 160 k-points): from 16 s (bands at 4 k-points) to 36 s (bands at 94 k-points) on 16 vCPUs, summing to 3.8 min.", "Gaussian-process model of a hybrid's correction to the bands, 3 runs: 1 s each on 4 vCPUs (Intel Xeon), summing to 3 s.", "HSE06+SOC single point with band energies, 2 runs (12 atoms, 36 k-points, light settings): 75 s (bands at 18 k-points) and 83 s (bands at 12 k-points) on 16 vCPUs (Intel Xeon).", "BoltzTraP2, band interpolation and Boltzmann transport (12 atoms, 6 bands, 596 irreducible k-points): 6 s on 4 vCPUs (Intel Xeon).", "BoltzTraP2, band interpolation and search for valleys (12 atoms, 6 bands, 596 irreducible k-points): 5 s on 4 vCPUs (Intel Xeon).", "Together these used 1.7 vCPU-hours."]}}